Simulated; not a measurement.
{"formula": "CsSiF5", "space_group": "Imm2", "property": "refractive index and optical absorption", "method": {"name": "r²SCAN by independent particles, moved to HSE06's gap, without excitons, local fields, phonons or spin–orbit coupling", "program": "dft", "known_error": "In our tests on 54 crystals with direct gaps over 1.2 eV, it missed the refractive index measured below the gap by 3% on average, while Abbe numbers were about a quarter too high, and absorption near the edge was often only half the measured."}, "notes": ["The onsets rest on HSE06's gap, which is too narrow in such halides, and leave out excitons, which lower a real edge and so take back part of that error. In our tests on five, that gap lay from 1.5 eV under the measured edge of absorption to 0.3 above it.", "The remaining notes are on the crystal's structure and ground state.", "The gap of a halide in r²SCAN is typically 25 to 35% too narrow, by our tests."], "values": {"refractive_index_at_long_wavelengths": 1.32, "electronic_permittivity": 1.74, "refractive_index_at_589_nm": 1.32, "refractive_index_at_589_nm_by_polarisation": {"along a": 1.33, "along b": 1.32, "along c": 1.32}, "birefringence_at_long_wavelengths": 0.009, "birefringence_at_589_nm": 0.009, "abbe_number": 110, "onset_of_direct_absorption_at_1_per_μm_eV": 9.64, "onset_above_band_gap_eV": 0.81, "onset_of_direct_absorption_at_10_per_μm_eV": 10.88, "direct_absorption_at_589_nm_per_μm": 0, "efficiency_of_an_ideal_solar_cell_0.5_μm_thick_by_direct_absorption_percent": 0.0}, "structure": {"cell": {"a": 6.582, "b": 9.123, "c": 5.145}, "sites": [["Cs", "2a", 0, 0, 0], ["Si", "2b", 0, 0.5, 0.1037], ["F", "2b", 0, 0.5, 0.418], ["F", "4c", 0.2738, 0, 0.4747], ["F", "4d", 0, 0.3182, 0.0902]], "relaxed_in": "r²SCAN", "starting_structure": "a calculated one from the Alexandria database"}, "ground_state": {"method": "r²SCAN", "program": "dft", "energy_above_hull_meV_per_atom": 51, "magnetic_order": "none"}, "notes_on_the_results": {"notes": ["Every transition is moved up by 1.27 eV, which makes the least direct gap 8.83 eV, as in HSE06. That is also its band gap.", "The transition across r²SCAN's least direct gap, at Γ, is forbidden or nearly so: its Kane energy 2|p|²/m is under 0.01 eV. The first transition at that point whose mean Kane energy is 1 eV or more lies 0.97 eV higher.", "Direct absorption that is under 1 per μm, but can still matter in a thick piece, begins at the least direct gap of 8.83 eV.", "Some polarisation reaches 1 per μm at 9.53 eV, and at 9.80 eV all of them do, a spread of 0.27 eV. By axis, it is first reached at 9.53 eV along a, 9.80 eV along b and 9.66 eV along c."]}, "run_times": {"this_property": ["HSE06 single point with band energies (7 atoms, 45 k-points, bands at 5 k-points): 10 s on 16 vCPUs (Intel Xeon).", "r²SCAN single point with independent-particle optics (7 atoms, 128 k-points, 61 bands, k·p interpolation between the k-points): 37 s on 4 vCPUs (Intel Xeon).", "r²SCAN single point with independent-particle optics (7 atoms, 128 k-points, 1 k-point for the optics, 24 empty bands): 6 s on 4 vCPUs (AMD EPYC).", "Together these used 5.5 vCPU-minutes."]}}